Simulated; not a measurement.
{"title": "Ga(C₂H₅)₃(g) → Ga(C₂H₅)₂* + C₂H₅*, at the two atoms of one dimer (bare Si and bare Si) on otherwise H-covered Si(001)-2×1", "sort": "dissociative adsorption", "process": "epitaxy on Si from the vapour, or its doping, pretreatment or contamination", "equation": "Ga(C₂H₅)₃(g) → Ga(C₂H₅)₂* + C₂H₅*", "surface": "H-covered Si(001)-2×1: rows of dimers, eight to a cell. Each dangling bond bears H, except at the reacting site. The site is the two atoms of one dimer (Si and Si), which are bare. What it costs to uncover a site isn't counted. In the equation, * marks a group on the surface.", "molecules": ["triethylgallium"], "series": [{"series": "dissociative adsorption, as the reaction changes (crystal: Si; face: (001)-2×1; cover of the other sites: H; at the two atoms of one dimer (bare Si and bare Si))", "what_changes": "the reaction", "here": "Ga(C₂H₅)₃(g) → Ga(C₂H₅)₂* + C₂H₅*"}, {"series": "dissociative adsorption, as the crystal changes (reaction: Ga(C₂H₅)₃(g) → Ga(C₂H₅)₂* + C₂H₅*; face: (001)-2×1; cover of the other sites: H; site: the two atoms of one dimer)", "what_changes": "the crystal", "here": "Si, at the two atoms of one dimer (bare Si and bare Si)"}, {"series": "dissociative adsorption, as the face changes (reaction: Ga(C₂H₅)₃(g) → Ga(C₂H₅)₂* + C₂H₅*; crystal: Si; cover of the other sites: H)", "what_changes": "the face", "here": "(001)-2×1, at the two atoms of one dimer (bare Si and bare Si)"}, {"series": "dissociative adsorption, as the cover of the other sites changes (reaction: Ga(C₂H₅)₃(g) → Ga(C₂H₅)₂* + C₂H₅*; crystal: Si; face: (001)-2×1; at the two atoms of one dimer (bare Si and bare Si))", "what_changes": "the cover of the other sites", "here": "H"}, {"series": "dissociative adsorption, as the site changes (reaction: Ga(C₂H₅)₃(g) → Ga(C₂H₅)₂* + C₂H₅*; crystal: Si; face: (001)-2×1; cover of the other sites: H)", "what_changes": "the site", "here": "at the two atoms of one dimer (bare Si and bare Si)"}], "method": {"slab": "The slab has 7 atomic layers, and was built at the bulk's r²SCAN+rVV10 lattice constants. Its lowest two layers are held, as is the underside's ending of H. The top's reconstruction and cover were chosen, and weren't tested against others. For this record DFT relaxed all but the 64 held atoms of the slab's 158 (Si₁₁₂H₄₆), in a periodic cell of 15.37 by 15.37 Å at 90° (2.36 nm²) that is 27.5 Å high.", "dft": "Plane-wave PAW DFT in our DFT code, with a cutoff of 510 eV (around which the plane waves fade out), the single k-point (0.25, 0.25), Gaussian smearing of 0.02 eV and a dipole correction. Each gas is one molecule in a box, at the same cutoff. Structures were converged on r²SCAN+rVV10's own forces, to 0.03 eV/Å unless a doubt says otherwise, by our optimiser, in which a learned potential only chooses the next point. Each energy is then a single point with a search for lower electronic states, magnetic ones included. The values in HSE06-D3(BJ), rev-vdW-DF2 and RPBE are such single points on r²SCAN+rVV10's structures, and not those methods' own minima or saddles. RPBE has no dispersion term, so can put a state that dispersion binds, as it does a large adsorbed molecule, far too high.", "search": "Paths were searched with the potential PET-MAD (PET-MAD-S 1.6, learned from r²SCAN without spin), with D3(BJ) added. From 2 choices of reacting atoms it relaxed 112 poses with the bonds half made, tried to climb from 22 of them to saddles, and drove the bonds from 10 other starts, and found 9 paths, repeats included. 3 of the lowest paths were then tried in DFT. The record gives one that runs downhill from the gas if there is one, and otherwise the lowest, preferring those without side reactions. A lower path, or another reaction altogether, may exist. Any barrier between the gas and the path's start wasn't searched for in DFT.", "clusters": "A value “on a cluster” is the slab's in HSE06-D3(BJ), plus the named method's less HSE06-D3(BJ)'s on C6H27GaSi9, which is cut from each structure around the reacting atoms, with H on its 12 cut bonds. A gas is its own cluster. Those runs are our DFT code's, all-electron and scalar-relativistic, with the functionals in x2c-TZVPPall with added diffuse functions, and with no counterpoise correction. Whatever the cluster leaves out, such as most of a molecule's binding by dispersion, stays the hybrid's. As a test of the cut, the change from r²SCAN+rVV10 to HSE06-D3(BJ) in the reaction energy differs by 0.06 eV between cluster and slab, or 2% of that value.", "warnings": "The optimiser's points go through the program's interface for dynamics, which can warn of a trajectory's energy whenever the search jumps to an unrelated structure. A real change of electronic state at a given structure shows against its single point, and is then listed as a doubt."}, "known_errors": ["This sort of step missed our check against measurements. Against 3 measured activation energies of hydrides' and HCl's sticking on Si(001) and Ge(001), with zero-point terms added and the lowest of our mechanisms for each, r²SCAN+rVV10 was off by 0.33 eV on average (98% of their mean size), and too low in each. On the same structures the error was 0.26 eV (77%) in HSE06-D3(BJ), 0.21 eV (62%) in rev-vdW-DF2, 0.19 eV (57%) in RPBE. An apparent activation energy of sticking is only a rough measure of the saddle's energy from the gas.", "In 94 random steps of this kind, a second search with two to four times the tries found a path more than 0.1 eV lower, or one with no barrier, in 6, where barriers averaged 1.0 eV. Six slower ones hadn't ended, and neither search can find a mechanism that wasn't among its routes.", "On our structures, mostly of non-metals, VASP's single points repeated 133 of r²SCAN+rVV10's barriers to 0.008 eV on average (1% of their mean size), and 159 reaction energies to 0.012 eV (1%). A finer k-mesh moved such values by under 0.01 eV on average (under 1%), and by 0.17 eV at most.", "Energies are electronic ones, extrapolated to no smearing, with no zero-point, thermal or entropy terms and no spin–orbit coupling. They hold for this slab and coverage, and the slab's size wasn't varied for this case."], "reacting_bonds": {"site_and_mechanism": "Ga(C₂H₅)₂ goes to a surface Si atom and C₂H₅ to the other", "bonds_to_form": ["Ga159–Si11", "C160–Si12"], "bonds_to_break": ["Ga159–C160"]}, "outcome": "No barrier was found along this path. DFT followed it downhill to the reacted state. It starts 0.28 eV below the reactants apart, with the gas's nearest atom 3.0 Å from one of the surface's. The gas can also stay whole, as the adsorbed complex, and the barrier from that is unknown.", "values": [{"quantity": "barrier from the path's start to its end", "definition": "No saddle was found, in r²SCAN+rVV10. The other methods didn't test that.", "eV": {"r²SCAN+rVV10": 0.0}}, {"quantity": "adsorption energy", "definition": "The energy of the adsorbed complex less that of the reactants apart. It's negative where the gas binds, before it reacts. Only places near the reacting sites were searched.", "eV": {"r²SCAN+rVV10": -1.18, "HSE06-D3(BJ)": -1.2, "rev-vdW-DF2": -1.09, "RPBE": 0.02, "ωB97M-V on a cluster": -1.04}, "agreement": "The slab's 3 methods with dispersion agree on the sign, and span 0.11 eV, or 9% of r²SCAN+rVV10's value."}, {"quantity": "reaction energy", "definition": "The energy of the path's end less that of the reactants apart. It's negative where the step releases energy. The product is the minimum in which this path ends, and may not be the lowest.", "eV": {"r²SCAN+rVV10": -3.16, "HSE06-D3(BJ)": -3.33, "rev-vdW-DF2": -2.94, "RPBE": -1.8, "ωB97M-V on a cluster": -3.25}, "agreement": "The slab's 3 methods with dispersion agree on the sign, and span 0.39 eV, or 12% of r²SCAN+rVV10's value. RPBE, without dispersion, has the same sign as r²SCAN+rVV10."}], "notes": ["HSE06-D3(BJ)'s values, and those on a cluster that build on them, are less sure, since the program warned of the surface before the step and the adsorbed complex (dispersion reference change)."], "states": {"about": "All of these are r²SCAN+rVV10's, unless a key names another method. An atom's number is its place in the cell, and a bonded neighbour is any atom within about 1.3 times the sum of the covalent radii, which at a saddle can be a mere contact. Energies count from the surface before the step, with any arriving gas far away. Bader's charges are left out where their basins were doubtful, and on a slab with covalent bonds between like atoms, where their signs can mislead. Löwdin's are on another scale, and are too positive by the electrons that their orbitals miss, as their mean shows. A slab's gap and edges are those of the whole thin slab at its k-points, surface states and underside included, so they aren't the material's own. Those points omit Γ, so they can overstate even the slab's gap, and serve only to compare states. Where a molecule has no bound empty level, its LUMO is a state of its box. The dipole is the whole cell's, and is positive where its positive end is on top.", "in_order": [{"state": "the surface before the step", "is": "a minimum", "bonded_neighbours_Å": {"Si11": "Si12 2.30, Si23 2.38, Si27 2.38", "Si12": "Si11 2.30, Si28 2.33, Si24 2.33"}, "loewdin_charges_e": {"Si11": -0.14, "Si12": 0.22, "mean of all atoms": 0.04}, "gap_eV": {"r²SCAN+rVV10": 1.17, "HSE06-D3(BJ)": 1.56}, "band_edges_from_the_vacuum_eV": {"r²SCAN+rVV10": {"highest_filled": -5.15, "lowest_empty": -3.97}, "HSE06-D3(BJ)": {"highest_filled": -5.33, "lowest_empty": -3.77}}, "dipole_e_Å": 0.14}, {"state": "the arriving gas", "is": "a molecule of GaC₆H₁₅", "lengths_Å": {"Ga159–C160": 1.97}, "bonded_neighbours_Å": {"Ga159": "C167 1.97, C160 1.97, C174 1.97", "C160": "H165 1.09, H166 1.10, C161 1.53, Ga159 1.97"}, "loewdin_charges_e": {"Ga159": 0.89, "C160": -0.57, "mean of all atoms": 0.03}, "homo_lumo_gap_eV": {"r²SCAN+rVV10": 4.66, "HSE06-D3(BJ)": 5.38}}, {"state": "the adsorbed complex", "is": "a minimum off the path, the lowest that was found with the gas whole, which may lie at another site", "energy_eV": -1.18, "lengths_Å": {"Ga159–C160": 2.0, "Ga159–Si11": 2.51, "H177–Si12": 1.88}, "bonded_neighbours_Å": {"Si11": "Si12 2.35, Si23 2.36, Si27 2.36, Ga159 2.51", "Si12": "H177 1.88, Si28 2.33, Si24 2.33, Si11 2.35", "Ga159": "C167 2.00, C160 2.00, C174 2.05, Si11 2.51", "C160": "H166 1.09, H165 1.10, C161 1.53, Ga159 2.00", "H177": "C175 1.16, Si12 1.88"}, "loewdin_charges_e": {"Si11": -0.04, "Si12": 0.27, "Ga159": 0.53, "C160": -0.53, "H177": 0.09, "mean of all atoms": 0.04}, "gap_eV": {"r²SCAN+rVV10": 1.42, "HSE06-D3(BJ)": 1.87}, "dipole_e_Å": 0.01, "other_bonds_since_the_reactants": "Si12–H177 formed"}, {"state": "the path's start", "is": "no minimum, but the point from which DFT's free relaxation began, as the potential's search placed it", "energy_eV": -0.28, "lengths_Å": {"Ga159–Si11": 4.32, "C160–Si12": 5.12, "Ga159–C160": 1.97}}, {"state": "the path's end", "is": "a minimum", "energy_eV": -3.16, "lengths_Å": {"Ga159–Si11": 2.42, "C160–Si12": 1.89, "Ga159–C160": 3.88}, "bonded_neighbours_Å": {"Si11": "Si23 2.36, Si27 2.36, Si12 2.42, Ga159 2.42", "Si12": "C160 1.89, Si28 2.37, Si24 2.37, Si11 2.42", "Ga159": "C174 1.97, C167 1.97, Si11 2.42", "C160": "H165 1.10, H166 1.10, C161 1.52, Si12 1.89"}, "loewdin_charges_e": {"Si11": -0.08, "Si12": 0.36, "Ga159": 0.65, "C160": -0.51, "mean of all atoms": 0.04}, "gap_eV": {"r²SCAN+rVV10": 1.96, "HSE06-D3(BJ)": 2.42}, "dipole_e_Å": 0.54}]}, "structures": {"about": "Positions in Å of the reacting groups and the atoms that hold them, with the vacuum along +z. The slab is periodic in its plane, so two bonded atoms may be printed a cell apart. The minima and saddles are r²SCAN+rVV10's.", "the path's start": "Si11 8.26 7.69 15.21; Si12 10.46 7.69 14.55; Si23 7.80 5.81 13.81; Si24 11.42 5.72 13.77; Si27 7.80 9.57 13.81; Si28 11.42 9.66 13.77; Ga159 8.49 8.00 19.51; C160 10.41 8.44 19.61; C161 10.73 8.74 21.09; H162 11.79 8.99 21.24; H163 10.14 9.58 21.47; H164 10.52 7.88 21.73; H165 11.03 7.61 19.26; H166 10.65 9.31 19.00; C167 7.92 6.12 19.78; C168 9.07 5.12 19.92; H169 8.72 4.13 20.20; H170 9.62 5.02 18.98; H171 9.79 5.44 20.68; H172 7.32 6.14 20.70; H173 7.23 5.81 18.99; C174 7.14 9.43 19.66; C175 5.79 9.16 19.01; H176 5.04 9.92 19.26; H177 5.86 9.13 17.92; H178 5.38 8.20 19.33; H179 7.01 9.55 20.75; H180 7.55 10.39 19.32", "the path's end": "Si11 8.32 7.68 15.04; Si12 10.74 7.69 15.03; Si23 7.79 5.77 13.77; Si24 11.40 5.79 13.79; Si27 7.79 9.60 13.78; Si28 11.40 9.59 13.78; Ga159 7.54 7.67 17.33; C160 11.39 7.70 16.81; C161 12.91 7.72 16.88; H162 13.32 8.61 16.40; H163 13.28 7.70 17.91; H164 13.34 6.85 16.37; H165 10.99 6.81 17.32; H166 10.96 8.57 17.32; C167 7.32 5.98 18.32; C168 8.68 5.39 18.72; H169 8.56 4.47 19.30; H170 9.29 5.15 17.85; H171 9.25 6.09 19.34; H172 6.72 6.19 19.21; H173 6.76 5.26 17.71; C174 7.14 9.40 18.19; C175 5.85 9.99 17.62; H176 5.65 10.99 18.01; H177 5.88 10.08 16.53; H178 4.98 9.37 17.86; H179 7.06 9.25 19.27; H180 7.97 10.09 18.02"}, "run_times": ["relaxations with the learned potential PET-MAD and D3(BJ) (158 atoms): 36 s on 8 vCPUs (Intel Xeon).", "search for the step's paths with the learned potential PET-MAD and D3(BJ) (180 atoms): 4,412 s on 16 vCPUs (AMD EPYC).", "r²SCAN+rVV10 relaxation in our DFT code, with the learned potential PET-MAD choosing the steps, 4 runs (158 to 180 atoms): 67 to 198 s each on 16 vCPUs (AMD EPYC).", "r²SCAN+rVV10 single point in our DFT code, with a search for lower electronic states, 6 runs (158 to 180 atoms): 94 to 222 s each on 16 vCPUs (AMD EPYC).", "r²SCAN+rVV10 relaxation of a molecule in our DFT code, with the learned potential PET-MAD choosing the steps (22 atoms): 70 s on 8 vCPUs (AMD EPYC).", "r²SCAN+rVV10 single point of a molecule in our DFT code, with a search for lower electronic states (22 atoms): 33 s on 8 vCPUs (AMD EPYC).", "r²SCAN+rVV10 search for saddles and their ends in our DFT code, with the learned potential PET-MAD choosing the steps (180 atoms): 2,471 s on 16 vCPUs (AMD EPYC).", "rev-vdW-DF2 single point of a molecule in our DFT code, with a search for lower electronic states (22 atoms): 21 s on 8 vCPUs (AMD EPYC).", "RPBE single point of a molecule in our DFT code, with a search for lower electronic states (22 atoms): 14 s on 8 vCPUs (AMD EPYC).", "HSE06-D3(BJ) single point of a molecule in our DFT code, with a search for lower electronic states (22 atoms): 16 s on one H200.", "rev-vdW-DF2 single point in our DFT code, with a search for lower electronic states (158 atoms): 67 s on 16 vCPUs (AMD EPYC).", "RPBE single point in our DFT code, with a search for lower electronic states (158 atoms): 57 s on 16 vCPUs (AMD EPYC).", "HSE06-D3(BJ) single point in our DFT code, with a search for lower electronic states (158 atoms): 22 s on one H200.", "rev-vdW-DF2 single points on 2 structures in our DFT code, with a search for lower electronic states (180 atoms): 150 s on 16 vCPUs (AMD EPYC).", "RPBE single points on 2 structures in our DFT code, with a search for lower electronic states (180 atoms): 111 s on 16 vCPUs (AMD EPYC).", "HSE06-D3(BJ) single points on 2 structures in our DFT code, with a search for lower electronic states (180 atoms): 57 s on one H200.", "r²SCAN+rVV10 force constants by finite differences in our DFT code, 3 runs (158 to 180 atoms): 352 to 1,564 s each on 16 vCPUs (AMD EPYC).", "r²SCAN+rVV10 force constants by finite differences in our DFT code (22 atoms): 732 s on 8 vCPUs (AMD EPYC).", "single points of a molecule or a capped cluster in HSE06-D3(BJ), ωB97M-V, r²SCAN+rVV10, in a triple-zeta basis, in our DFT code, 2 runs (21 to 22 atoms): 14 to 16 s each on 8 vCPUs (AMD EPYC).", "single points of a molecule or a capped cluster in HSE06-D3(BJ), ωB97M-V, r²SCAN+rVV10, in a triple-zeta basis, in our DFT code, 2 runs (43 atoms): 39 to 41 s each on 16 vCPUs (AMD EPYC)."]}